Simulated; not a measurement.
{"formula": "C8H2Ni2O6", "space_group": "R-3", "property": "relaxed structure and formation energy", "method": {"name": "r²SCAN+rVV10", "program": "dft", "known_error": "On molecular and organic crystals with hydrogen in our tests, none with a Hubbard U, it put 14 formation energies 0.1 eV per atom below their measured enthalpies, and made volumes 5% too small, on average. Its competing phases and elements may have used any of our builds. Put on one zero, their energies agreed within 0.13 meV per atom in nine of ten, but about one magnetic run in fifty ended in another state."}, "notes": ["The hull is built from a list of measured and predicted phases of these elements, in the same method. Most of those were relaxed by a learned potential and then loosely by DFT, which in a few left the potential's cell as it was.", "In our tests the cohesive energies of 22 transition metals missed by 0.4 eV per atom on average, and a compound carries its elements' errors in proportion.", "An organic compound can lie far above the hull and still keep, since its bonds change only over high barriers.", "The groups are judged by their atoms' distances, and leave out bonds to metals.", "A label such as C1 counts that element's sites, in the structure's order.", "Our list of phases has no other structure of this formula, so none was compared.", "Without a U, the gap in r²SCAN+rVV10 of a compound with moments on an open d shell can be several times too narrow.", "r²SCAN+rVV10 can choose the wrong magnetic order, or give one to a crystal that really has none."], "structure": {"cell": {"a": 25.663, "c": 6.705}, "sites": [["Ni", "18f", 0.0183, 0.3052, 0.1863], ["H", "18f", 0.0306, 0.526, 0.1504], ["C", "18f", 0.0044, 0.4584, 0.3753], ["C", "18f", 0.0118, 0.4188, 0.2325], ["C", "18f", 0.0133, 0.5574, 0.422], ["C", "18f", 0.017, 0.5146, 0.3043], ["O", "18f", -0.0002, 0.3665, 0.2935], ["O", "18f", 0.0275, 0.6102, 0.3366], ["O", "18f", 0.0292, 0.4357, 0.0572]], "relaxed_in": "r²SCAN+rVV10", "before_relaxation": {"source": "a measured one from the Crystallography Open Database", "space_group": "R-3", "cell": {"a": 25.786, "c": 6.77}, "sites": [["Ni", "18f", 0.0182, 0.3046, 0.1881], ["H", "18f", 0.033, 0.529, 0.14], ["C", "18f", 0.0042, 0.4583, 0.373], ["C", "18f", 0.012, 0.4186, 0.248], ["C", "18f", 0.0144, 0.5578, 0.423], ["C", "18f", 0.0181, 0.5166, 0.298], ["O", "18f", 0.0027, 0.3691, 0.313], ["O", "18f", 0.0284, 0.6122, 0.354], ["O", "18f", 0.0304, 0.4342, 0.068]]}}, "values": {"formation_energy_eV_per_atom": -0.584, "energy_above_hull_meV_per_atom": 270, "cohesive_energy_eV_per_atom": 5.76, "band_gap_eV": 1.53, "gap_is_direct": true, "least_direct_gap_eV": 1.53, "density_g_per_cm3": 1.22, "volume_Å3_per_atom": 23.61, "magnetic_order": "antiferromagnetic", "kind_of_order_is_decided_in_this_method": true, "net_moment_μB_per_formula_unit": 0.0, "covalent_groups_of_non_metals_per_formula_unit": {"C8H2O6": 1}, "dimensions_of_bonding": 3, "is_polar": false, "nearest_neighbours_Å": {"H–C": 1.08, "C–O": 1.26, "C–C": 1.39, "Ni–O": 1.97}, "neighbours": {"Ni": "5 O at 1.97 to 2.02 Å [NiO₅ square pyramid]", "H": "1 C at 1.08 Å", "C1": "3 C (1 at 1.39, 1 at 1.43 and 1 at 1.48 Å)", "C2": "2 O at 1.26 and 1.28 Å (121° apart) and 1 C at 1.48 Å", "C3": "1 O at 1.34 Å and 2 C at 1.39 and 1.43 Å", "C4": "1 H at 1.08 Å and 2 C at 1.39 Å (C–C–C 123°)", "O1 and O2": "1 C at 1.28 to 1.34 Å and 2 Ni at 1.97 to 2.02 Å", "O3": "1 C at 1.26 Å and 1 Ni at 1.97 Å (C–O–Ni 122°)"}, "shortest_distances_of_other_pairs_Å": {"Ni–Ni": 2.87}, "lowest_mixture_of_other_formulas": [{"formula": "NiCO3", "space_group": "R-3c", "share_of_atoms": 0.417, "formation_energy_eV_per_atom": -1.456, "structure_is_from": "the Materials Project"}, {"formula": "C", "share_of_atoms": 0.361}, {"formula": "Ni(OH)2", "space_group": "Cm", "share_of_atoms": 0.139, "formation_energy_eV_per_atom": -1.135, "structure_is_from": "OQMD"}, {"formula": "H2O", "space_group": "R-3", "share_of_atoms": 0.083, "formation_energy_eV_per_atom": -1.067, "structure_is_from": "the Materials Project"}], "energy_above_that_mixture_meV_per_atom": 270}, "measured": ["Measured at 295 K: a = 25.786 Å and c = 6.770 Å (Chemical Communications, 2006; COD 7100726). The relaxed volume is 1.9% smaller. In the measured cell, the relaxed fractional coordinates put every atom within 0.15 Å of its measured place. One C atom's nearest C in the measured crystal lies at 1.42 Å, and in the relaxed one those two lie 1.48 Å apart. Either the calculation or the measurement may be at fault, since published coordinates are often much less sure than the cell."], "notes_on_the_results": {"notes": ["DFT reaches this structure both by itself and after a learned potential has taken the relaxation's first steps. No distortion of lower symmetry was looked for, except any that an order of spins or orbitals brings, so the crystal may be unstable against one.", "Through its 5 O, Ni shares edges with 2 Ni. That count leaves out C.", "The formation energy is relative to ferromagnetic fcc Ni, H₂ molecules, graphite and O₂ molecules.", "The band gap is direct, at a point near k = (1, −0.03, 0.07). The conduction bands are as low at Γ, to within 0.01 eV. Here k is in the reciprocal axes of the conventional cell."]}, "run_times": {"relaxation_and_ground_state": ["The learned potential PET-OMat, first guess at the structure, which DFT may not use (54 atoms): 14 s on 4 vCPUs (Intel Xeon).", "r²SCAN+rVV10 single point, 18 runs: from 10 s (54 atoms, 8 k-points, light settings) to 68 s (108 atoms, 8 k-points, spin-polarised, light settings) on 16 vCPUs (AMD EPYC), summing to 7.9 min.", "r²SCAN+rVV10 relaxation, 4 runs (54 atoms): from 13 s (20 k-points, 2 steps) to 36 s (8 k-points, 10 steps) on 16 vCPUs (AMD EPYC), summing to 1.9 min.", "r²SCAN+rVV10 single point with band energies, 3 runs (54 atoms, 54 k-points, spin-polarised): from 2.2 min (bands at 19 k-points) to 3.5 min (bands at 33 k-points) on 16 vCPUs (AMD EPYC), summing to 8.1 min.", "Together these used 4.8 vCPU-hours."]}}